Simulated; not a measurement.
{"formula": "Y3RhAu", "space_group": "P-1", "property": "plasma frequency and Fermi velocity", "method": {"name": "r²SCAN", "program": "The DFT code and BoltzTraP2 26.3.1", "known_error": "In our tests on 28 metals, its plasma frequencies missed the measured ones by 13% in the median and were mostly too high, most of all in the magnets Fe and FeSn, at 1.7 and 2.6 times the measured."}, "notes": ["BoltzTraP2 interpolated the bands from 1192 irreducible k-points. The sums over the Fermi surface are at 300 K, without spin–orbit coupling. The plasma frequency is Drude's, unscreened. All electrons are taken to have one mean free path λ, which isn't calculated. Correlations that make electrons heavier are left out."], "structure": {"cell": {"a": 5.599, "b": 6.601, "c": 7.893, "alpha": 101.73, "beta": 96.78, "gamma": 115.14}, "sites": [["Y", "2i", 0.0293, 0.2104, 0.3297], ["Y", "2i", 0.3089, 0.8507, 0.1496], ["Y", "2i", 0.3498, 0.471, 0.7708], ["Rh", "2i", 0.2318, 0.1704, 0.978], ["Au", "2i", 0.4128, 0.7489, 0.4976]], "relaxed_in": "r²SCAN", "starting_structure": "a calculated one from the Alexandria database"}, "values": {"plasma_frequency_eV": 2.59, "rms_fermi_velocity_1e5_m_per_s": 3.09, "resistivity_times_mean_free_path_1e-16_ohm_m2": 24.3, "lowest_plasma_frequency_eV": 2.24, "highest_plasma_frequency_eV": 2.9, "resistivity_times_mean_free_path_along_best_axis_1e-16_ohm_m2": 20.1, "resistivity_times_mean_free_path_along_worst_axis_1e-16_ohm_m2": 30.2}, "ground_state": {"method": "r²SCAN", "program": "dft", "energy_above_hull_meV_per_atom": 91, "magnetic_order": "none"}, "notes_on_the_results": {"notes": ["The plasma frequency is 2.90 eV at 16° from [111], 2.59 at 10° from [01−1] and 2.24 at 7° from a, with a root mean square of 2.59. On their own k-mesh, these sums have 0.68 states per eV and atom at the Fermi level.", "The resistivity times λ is 20.1 × 10⁻¹⁶ Ω m² at 23° from [111], 24.5 at 7° from [01−1] and 30.2 at 4° from a, with a harmonic mean of 24.3."]}, "run_times": {"this_property": ["r²SCAN single point with band energies, 5 runs (10 atoms, 210 k-points): from 25 s (bands at 158 k-points) to 37 s (bands at 1,192 k-points) on 16 vCPUs (Intel Xeon), summing to 2.7 min.", "BoltzTraP2, band interpolation and Boltzmann transport, 3 runs (10 atoms, 7 bands): from 3 s (158 irreducible k-points) to 6 s (1,192 irreducible k-points) on 4 vCPUs (Intel Xeon), summing to 12 s.", "Together these used 43 vCPU-minutes."]}}